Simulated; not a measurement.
{"formula": "CrPd15Sb4", "space_group": "P4/mmm", "property": "orbital make-up of the electronic states", "method": {"name": "r²SCAN, with Löwdin's projections of the states", "program": "our DFT code", "known_error": "In our tests on 61 crystals, our DFT code and VASP agreed within 0.05 eV on a centre and 1 point on a share nine times in ten, but another choice of orbitals often changes a share by 10 to 60% of itself, and typically moves a centre by 0.1 eV, or by 0.3 for an early metal's d and 0.7 for a metal's p."}, "notes": ["Our DFT code projects the states on free atoms' orbitals, made orthogonal by Löwdin's method, and our own script averages over energy, so counts and shares are approximate.", "A shell's centre is the mean energy of the middle 80% of its filled states, over all its element's atoms, and its marks are the means around their 10% and 90% points. Its count includes its share of the bonds, so a formally empty shell has one too.", "Energies are from the Fermi level, and states are counted down to −12 eV, or −17 for Cr 3d, Sb 5s and Sb 5p. A shell may have gaps between its marks, so its centre is a mean and needn't be a level. Weight in a distant band can pull a mark far out, and the centre too.", "Densities of states are of both spins, and are converged to about 5%, except beside narrow peaks and in dips. Those at the Fermi level are averaged over about 0.1 eV, so beside a steep edge they take in its tail.", "The rest of the states lies in shells that aren't named, such as most elements' outer s, or in no orbital, as between the atoms. Most metals' empty p shells aren't projected on, so their neighbours' counts and shares take in part of that weight.", "These states are calculated without spin–orbit coupling, which would split Sb 5p.", "The remaining notes are on the crystal's structure and ground state.", "r²SCAN puts the magnetic metals Cr, Fe and Co too low in energy beside many of their compounds, so one that has been made can seem unstable, most of all where that element is among its competing phases.", "r²SCAN can give a metal moments that are too large, or that the real one lacks, and can choose the wrong order."], "values": {"filled_shells": {"Cr 3d": {"electrons_per_atom": 4.8, "centre_eV": -1.5, "lower_mark_eV": -4.0, "upper_mark_eV": -0.2}, "Pd 4d": {"electrons_per_atom": 9.4, "centre_eV": -3.03, "lower_mark_eV": -5.1, "upper_mark_eV": -1.2}, "Sb 5s": {"electrons_per_atom": 1.6, "centre_eV": -10.1, "lower_mark_eV": -11.7, "upper_mark_eV": -1.9}, "Sb 5p": {"electrons_per_atom": 3.0, "centre_eV": -5.04, "lower_mark_eV": -6.6, "upper_mark_eV": -1.5}}, "states_at_the_fermi_level_per_eV_per_atom": 0.41, "mean_states_per_eV_per_atom_in_ranges_from_the_fermi_level": {"−1.5 to 0 eV": 0.81, "−0.3 to 0 eV": 0.47, "0 to 0.3 eV": 0.57, "0 to 1.5 eV": 0.45}, "shares_at_the_fermi_level_percent": {"Pd 4d": 52, "Sb 5p": 24, "Cr 3d": 10, "Sb 5s": 2, "the rest": 12}, "states_at_the_fermi_level_per_eV_per_atom_of_its_element": {"Cr 3d": 0.81, "Pd 4d": 0.29, "Sb 5s": 0.038, "Sb 5p": 0.49}}, "structure": {"cell": {"a": 4.003, "c": 19.956}, "sites": [["Cr", "1a", 0, 0, 0], ["Pd", "1c", 0.5, 0.5, 0], ["Pd", "2e", 0, 0.5, 0.5], ["Pd", "2h", 0.5, 0.5, 0.2006], ["Pd", "2h", 0.5, 0.5, 0.4004], ["Pd", "4i", 0, 0.5, 0.0966], ["Pd", "4i", 0, 0.5, 0.2991], ["Sb", "2g", 0, 0, 0.1902], ["Sb", "2g", 0, 0, 0.3971]], "relaxed_in": "r²SCAN", "starting_structure": "a calculated one from the Alexandria database"}, "ground_state": {"method": "r²SCAN", "program": "our DFT code", "energy_above_hull_meV_per_atom": 45, "magnetic_order": "antiferromagnetic"}, "notes_on_the_results": {"notes": ["Within 1.5 eV of the Fermi level the density of states, per eV and atom and averaged over about 0.1 eV, is highest (1.42) at the lower end of that range. Within 1.5 eV of the Fermi level it is lowest (0.31) at the upper end of that range."]}, "run_times": {"this_property": ["Our DFT code, r²SCAN single point with density of states (40 atoms, 147 k-points, 576-point k-mesh for the density of states, spin-polarised): 4.6 min on 16 vCPUs (AMD EPYC)."]}}